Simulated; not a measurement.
{"formula": "ThAu2Ge2", "space_group": "I4/mmm", "property": "shifts of the vibrations at Γ with pressure", "method": {"name": "harmonic modes at Γ, from force constants by perturbation theory in r²SCAN, in cells with 2% less and more volume, with the shape and atoms relaxed", "program": "The DFT code, with our own scripts for the modes and their slopes", "known_error": "In our only test on a metal, Sb, the slope was nearly twice the measured one, while in 14 insulators without moments, half of 62 measured slopes, all under 10 cm⁻¹ per GPa, were met within 0.4."}, "notes": ["A Grüneisen parameter is −d ln ν/d ln V, and a slope is that times the frequency over the bulk modulus, both at zero pressure and 0 K.", "A line whose frequency is imaginary or zero is given no shift.", "In our tests, two codes' Grüneisen parameters differed by up to 0.15 for lines above 170 cm⁻¹, and mostly by up to 0.4 for those from 90 to 150, and none under 90 was compared. For a line near 90 cm⁻¹ that pressure softens fast, they were −5.9 and −4.4.", "A negative frequency is an imaginary one.", "The k-points can move a metal's low modes far: in our tests a denser mesh raised one by half in one metal, and made a large imaginary one real in another.", "The vibrations are calculated without spin–orbit coupling, which can shift them with such heavy atoms."], "caution": "Some of these results are doubtful; see the notes after them.", "structure": {"cell": {"a": 4.454, "c": 10.298}, "sites": [["Th", "2a", 0, 0, 0], ["Au", "4d", 0, 0.5, 0.25], ["Ge", "4e", 0, 0, 0.3831]], "relaxed_in": "r²SCAN", "starting_structure": "a calculated one from the Materials Project"}, "values": {"highest_mode_slope_cm-1_per_GPa": null, "highest_mode_gruneisen_parameter": null, "least_gruneisen_parameter_of_modes_from_50_cm-1": null, "modes": [{"frequency_cm-1": -48, "symmetry": "Eg", "allowed_in": "Raman", "gruneisen_parameter": null, "slope_cm-1_per_GPa": null, "kinetic_energy_and_motion": "Au 64%, Ge 36%"}, {"frequency_cm-1": 52, "symmetry": "B1g", "allowed_in": "Raman", "gruneisen_parameter": null, "slope_cm-1_per_GPa": null, "kinetic_energy_and_motion": "Au 100%"}, {"frequency_cm-1": 68, "symmetry": "Eu", "allowed_in": "infrared", "gruneisen_parameter": null, "slope_cm-1_per_GPa": null, "kinetic_energy_and_motion": "Th 66%, Au 34%"}, {"frequency_cm-1": 80, "symmetry": "A2u", "allowed_in": "infrared", "gruneisen_parameter": null, "slope_cm-1_per_GPa": null, "kinetic_energy_and_motion": "Th 70%, Au 20%"}, {"frequency_cm-1": 109, "symmetry": "A2u", "allowed_in": "infrared", "gruneisen_parameter": null, "slope_cm-1_per_GPa": null, "kinetic_energy_and_motion": "Ge 71%, Au 29%"}, {"frequency_cm-1": 154, "symmetry": "Eu", "allowed_in": "infrared", "gruneisen_parameter": null, "slope_cm-1_per_GPa": null, "kinetic_energy_and_motion": "Ge 81%"}, {"frequency_cm-1": 176, "symmetry": "Eg", "allowed_in": "Raman", "gruneisen_parameter": null, "slope_cm-1_per_GPa": null, "kinetic_energy_and_motion": "Ge 64%, Au 36%"}, {"frequency_cm-1": 272, "symmetry": "A1g", "allowed_in": "Raman", "gruneisen_parameter": null, "slope_cm-1_per_GPa": null, "kinetic_energy_and_motion": "Ge 100%; stretches Ge–Ge"}], "bulk_modulus_GPa": 118, "percent_change_of_axes_for_1_percent_of_volume": {"a": 0.43, "c": 0.13}}, "ground_state": {"method": "r²SCAN", "program": "dft", "energy_above_hull_meV_per_atom": 72, "magnetic_order": "none"}, "notes_on_the_results": {"notes": ["If it's really a metal, free electrons largely hide the infrared lines.", "An imaginary frequency means that in r²SCAN the crystal would distort along that vibration. Moving the atoms along the vibration at 48i cm⁻¹ would lower the space group to C2/m, or further, depending on how its components are combined.", "No shift counts as a value, since the structure is unstable as calculated.", "Its harmonic spectrum, by frozen waves, has a mode of 46i cm⁻¹ at Γ, so the crystal may distort at 0 K, and all of this is for the undistorted structure."]}, "run_times": {"this_property": ["r²SCAN relaxation in a fixed cell, 5 runs (5 atoms, 864 k-points): from 13 s (1 step) to 20 s (3 steps) on 4 vCPUs (Intel Xeon), summing to 84 s.", "r²SCAN DFPT Γ-point phonons with their ground state, 3 runs (5 atoms, 864 k-points): 87 s to 4.9 min each on 16 vCPUs, summing to 8.8 min.", "Together these used 2.4 vCPU-hours."]}}